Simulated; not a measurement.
{"formula": "Mg2SnBr6", "space_group": "P-31m", "property": "spin–orbit splittings at the band edges", "method": {"name": "r²SCAN with spin–orbit coupling", "program": "dft", "known_error": "In our tests on 11 semiconductors with no atom heavier than tellurium, r²SCAN's split-off energies were typically 5% under the measured ones (in Carrier and Wei, arXiv:cond-mat/0403409), while its gaps are usually too narrow, and its spin splittings have had only one test against measurement (Sakano et al., arXiv:1205.3005)."}, "notes": ["The bands, and so the gap, were made self-consistent with spin–orbit coupling, with no atom moved.", "The crystal has an inversion, which with time reversal keeps every level twofold, so no band's spins are split.", "The remaining notes are on the crystal's structure and ground state.", "The gap of a halide in r²SCAN+rVV10 is typically 25 to 35% too narrow, by our tests."], "caution": "Some of these results are doubtful; see the notes after them.", "structure": {"cell": {"a": 6.93, "c": 6.344}, "sites": [["Mg", "2c", "1/3", "2/3", 0], ["Sn", "1a", 0, 0, 0], ["Br", "6k", 0.3642, 0, 0.243]], "relaxed_in": "r²SCAN+rVV10", "starting_structure": "a calculated one from the Alexandria database"}, "values": {"r²SCAN_gap_without_the_coupling_eV": 3.17, "r²SCAN_gap_with_the_coupling_eV": 3.1, "valence_top_at": "A", "conduction_bottom_at": "A", "valence_spin_splitting_meV": 0, "valence_spin_splitting_coefficient_α_eV_Å": 0, "conduction_spin_splitting_meV": 0, "conduction_spin_splitting_coefficient_α_eV_Å": 0}, "ground_state": {"method": "r²SCAN+rVV10", "program": "dft", "energy_above_hull_meV_per_atom": 35, "magnetic_order": "none"}, "notes_on_the_results": {"notes": ["Without the coupling, the conduction edge at A has three levels within 787 meV. With it, the second pair of levels there lies 723 meV higher than the first, and the third 977 meV higher. The closest fit to one threefold level has a split-off energy of 421 meV. That doesn't count as a value, since levels so far apart may be unrelated, and fit by chance.", "Without the coupling, the valence edge isn't a threefold level that lies clear of the other bands, so it gets no split-off energy."]}, "run_times": {"this_property": ["r²SCAN single point, 2 runs (9 atoms): 8 s (150 k-points) and 10 s (4×4×4 k-mesh) on 4 vCPUs (Intel Xeon).", "r²SCAN single point with band energies, 2 runs (9 atoms, 4×4×4 k-mesh): 9 s (bands at 12 k-points) and 10 s (bands at 48 k-points) on 4 vCPUs (Intel Xeon).", "r²SCAN+SOC single point with band energies (9 atoms, 4×4×4 k-mesh, with a search for the band edges over many further k-points): 13 s on 16 vCPUs (Intel Xeon).", "Together these used 5.9 vCPU-minutes."]}}